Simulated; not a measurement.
{"formula": "K2ReO4", "space_group": "C2/m", "property": "orbital make-up of the electronic states", "method": {"name": "r²SCAN, with Löwdin's projections of the states", "program": "our DFT code", "known_error": "In our tests on 61 crystals, our DFT code and VASP agreed within 0.05 eV on a centre and 1 point on a share nine times in ten, but another choice of orbitals often changes a share by 10 to 60% of itself, and typically moves a centre by 0.1 eV, or by 0.3 for an early metal's d and 0.7 for a metal's p."}, "notes": ["Our DFT code projects the states on free atoms' orbitals, made orthogonal by Löwdin's method, and our own script averages over energy, so counts and shares are approximate.", "A shell's centre is the mean energy of the middle 80% of its filled states, over all its element's atoms, and its marks are the means around their 10% and 90% points. Its count includes its share of the bonds, so a formally empty shell has one too.", "What a shell has below the lowest energy that is counted, as in the 2s bands of N, O and F, is left out, so its count can be short.", "Energies are from the valence-band top, and states are counted down to −12 eV, or −17 for K 3p. A shell may have gaps between its marks, so its centre is a mean and needn't be a level. Weight in a distant band can pull a mark far out, and the centre too.", "The shares of the highest filled and the lowest empty state are means over any states that are degenerate with them. Those within 0.3 eV can differ, since a flatter band nearby can outweigh that state.", "The rest of the states lies in shells that aren't named, such as most elements' outer s, or in no orbital, as between the atoms. Most metals' empty p shells aren't projected on, so their neighbours' counts and shares take in part of that weight.", "These states are calculated without spin–orbit coupling, which would split Re 5d.", "The remaining notes are on the crystal's structure and ground state.", "r²SCAN can choose the wrong magnetic order, or give one to a crystal that really has none."], "caution": "The crystal's structure or ground state is in some doubt; see the notes after the results.", "values": {"filled_shells": {"K 3p": {"electrons_per_atom": 6.0, "centre_eV": -14.27, "lower_mark_eV": -14.4, "upper_mark_eV": -14.1}, "Re 5d": {"electrons_per_atom": 4.1, "centre_eV": -6.73, "lower_mark_eV": -7.3, "upper_mark_eV": -2.6}, "O 2p": {"electrons_per_atom": 4.9, "centre_eV": -5.0, "lower_mark_eV": -7.1, "upper_mark_eV": -3.6}}, "shares_within_0.3_eV_of_the_valence_band_top_percent": {"Re 5d": 44, "O 2p": 44, "the rest": 12}, "shares_within_0.3_eV_of_the_conduction_band_bottom_percent": {"Re 5d": 50, "O 2p": 37, "the rest": 13}, "shares_of_the_highest_filled_state_percent": {"Re 5d": 46, "O 2p": 45, "the rest": 10}, "shares_of_the_lowest_empty_state_percent": {"Re 5d": 42, "O 2p": 30, "the rest": 27}}, "structure": {"cell": {"a": 12.606, "b": 6.147, "c": 7.409, "beta": 117.34}, "sites": [["K", "4i", 0.0115, 0, 0.235], ["K", "4i", 0.3448, 0, 0.2523], ["Re", "4i", 0.3226, 0, 0.769], ["O", "4i", 0.1632, 0, 0.6391], ["O", "4i", 0.4209, 0, 0.6566], ["O", "8j", 0.1464, 0.2474, 0.1002]], "relaxed_in": "r²SCAN", "starting_structure": "a calculated one, made by putting other elements into a structure from the Materials Project or the Crystallography Open Database and relaxing it with the learned potential PET-OMat"}, "ground_state": {"method": "r²SCAN", "program": "our DFT code", "energy_above_hull_meV_per_atom": 33, "magnetic_order": "antiferromagnetic"}, "notes_on_the_results": {"notes": ["The highest energy at which K 3p holds most of the states is −14.00 eV, and the next band begins 6.55 eV above that.", "The remaining notes are on the crystal's structure and ground state.", "Where a spin is spread over several atoms, as here, the gap in r²SCAN was typically about half of HSE06's in our tests."]}, "run_times": {"this_property": ["Our DFT code, r²SCAN single point with density of states (28 atoms, 48 k-points, 384-point k-mesh for the density of states, spin-polarised): 3.0 min on 16 vCPUs (Intel Xeon)."]}}